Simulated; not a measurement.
{"formula": "NbPd3Zn2", "space_group": "P4/mmm", "property": "relaxed structure and formation energy", "method": {"name": "r²SCAN", "program": "dft", "known_error": "On alloys and other crystals with few anions or none in our tests, it missed measured formation enthalpies by 0.05 eV per atom and volumes by 1.5% on average. Its competing phases and elements may have used any of our builds. Put on one zero, their energies agreed within 0.13 meV per atom in nine of ten, but about one magnetic run in fifty ended in another state."}, "notes": ["A learned potential took the relaxation's first steps, and DFT finished it. No distortion of lower symmetry was looked for, except any that an order of spins or orbitals brings, so the crystal may be unstable against one.", "The hull is built from a list of measured and predicted phases of these elements, in the same method. Most of those were relaxed by a learned potential and then loosely by DFT, which in a few left the potential's cell as it was.", "In our tests the cohesive energies of 22 transition metals missed by 0.4 eV per atom on average, and a compound carries its elements' errors in proportion.", "The states at the Fermi level are averaged over about 0.1 eV.", "A label such as Pd1 counts that element's sites, in the structure's order.", "The formation energy is relative to bcc Nb, fcc Pd (ferromagnetic in r²SCAN, unlike the real metal; the moments lower that metal by about 10 meV per Pd atom) and hcp Zn.", "Our list of phases has no other structure of this formula, so none was compared."], "values": {"formation_energy_eV_per_atom": -0.504, "energy_above_hull_meV_per_atom": 6, "cohesive_energy_eV_per_atom": 4.12, "band_gap_eV": 0.0, "states_at_fermi_level_per_eV_per_atom": 0.4, "unenhanced_sommerfeld_coefficient_mJ_per_K2_per_mol_of_atoms": 0.93, "density_g_per_cm3": 10.27, "volume_Å3_per_atom": 14.64, "magnetic_order": "none", "dimensions_of_bonding": 3, "is_polar": false, "nearest_neighbours_Å": {"Pd–Zn": 2.63, "Nb–Pd": 2.84}, "neighbours": {"Nb": "8 Pd at 2.84 Å and 4 Nb at 2.86 Å [cuboctahedron]", "Pd1": "8 Zn at 2.63 Å and 4 Pd at 2.86 Å [cuboctahedron]", "Pd2": "4 Zn at 2.63 Å, 4 Nb at 2.84 Å and 4 Pd at 2.86 Å [cuboctahedron]", "Zn": "8 Pd at 2.63 Å and 4 Zn at 2.86 Å [cuboctahedron]"}, "shortest_distances_of_other_pairs_Å": {"Nb–Zn": 3.68}, "lowest_mixture_of_other_formulas": [{"formula": "PdZn", "space_group": "P4/mmm", "share_of_atoms": 0.667, "formation_energy_eV_per_atom": -0.596, "structure_is_from": "the Materials Project"}, {"formula": "NbPd2", "space_group": "Immm", "share_of_atoms": 0.167, "formation_energy_eV_per_atom": -0.436, "structure_is_from": "the Materials Project"}, {"formula": "Nb2Pd", "space_group": "Fmmm", "share_of_atoms": 0.167, "formation_energy_eV_per_atom": -0.244, "structure_is_from": "the Materials Project"}], "energy_above_that_mixture_meV_per_atom": 6}, "structure": {"cell": {"a": 2.862, "c": 10.723}, "sites": [["Nb", "1a", 0, 0, 0], ["Pd", "1d", 0.5, 0.5, 0.5], ["Pd", "2h", 0.5, 0.5, 0.1861], ["Zn", "2g", 0, 0, 0.3429]], "relaxed_in": "r²SCAN", "before_relaxation": {"source": "a calculated one from the Alexandria database", "space_group": "P4/mmm", "cell": {"a": 2.877, "c": 10.954}, "sites": [["Nb", "1a", 0, 0, 0], ["Pd", "1d", 0.5, 0.5, 0.5], ["Pd", "2h", 0.5, 0.5, 0.1831], ["Zn", "2g", 0, 0, 0.3423]]}}, "notes_on_the_results": {"notes": ["No lower state came from starting with parallel or opposed spins."]}, "run_times": {"relaxation_and_ground_state": ["The learned potential PET-MAD, first guess at the structure, which DFT may not use (6 atoms): 15 s on 4 vCPUs (AMD EPYC).", "r²SCAN single point, 11 runs: from 7 s (6 atoms, 392 k-points, light settings) to 22 s (12 atoms, 200 k-points, spin-polarised, light settings) on 4 vCPUs (AMD EPYC), summing to 2.3 min.", "r²SCAN relaxation (6 atoms, 486 k-points, 6 steps): 15 s on 4 vCPUs (AMD EPYC).", "r²SCAN single point with band energies (6 atoms, 484 k-points, bands at 241 k-points): 11 s on 4 vCPUs (AMD EPYC).", "Together these used 12 vCPU-minutes."]}}